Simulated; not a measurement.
{"formula": "SnGeF6", "space_group": "Fm-3m", "property": "large polarons", "method": {"name": "r²SCAN, by Fröhlich's model and Feynman's solution of it, from the band masses, the Born charges and the vibrations at Γ", "program": "dft", "known_error": "In our tests on six simple semiconductors and halides, the electrons' coupling lay within 20% of the value that follows from measurements in five (listed by Devreese, arXiv:cond-mat/0004497) and was half of it in CuCl (whose measured phonon we took from memory), and holes, edges of d or f bands and compounds of Pb, Bi or Po weren't tested."}, "notes": ["Spin–orbit coupling is left out. Where an edge is made of the levels of Sn, other than s levels, it can change that carrier's mass severalfold, and the other values change with the mass.", "Masses are in electron masses, at the polar phonons' energy from each band edge, and α is the Fröhlich coupling. The model leaves out short-range forces, which can trap a carrier whatever its α.", "The remaining notes are on the crystal's structure and ground state.", "The gap of a halide in r²SCAN is typically 25 to 35% too narrow, by our tests."], "caution": "Some of these results are doubtful; see the notes after them.", "structure": {"cell": {"a": 8.378}, "sites": [["Sn", "4a", 0, 0, 0], ["Ge", "4b", 0.5, 0.5, 0.5], ["F", "24e", 0.2845, 0, 0]], "relaxed_in": "r²SCAN", "starting_structure": "a calculated one, made by putting other elements into a structure from the Materials Project or the Crystallography Open Database and relaxing it with the learned potential PET-OMat"}, "values": {"electron_frohlich_coupling": null, "electron_polaron_binding_meV": null, "electron_polaron_mass_m_e": null, "hole_frohlich_coupling": null, "hole_polaron_binding_meV": null, "hole_polaron_mass_m_e": null, "mean_longitudinal_polar_phonon_meV": null}, "ground_state": {"method": "r²SCAN", "program": "dft", "energy_above_hull_meV_per_atom": 51, "magnetic_order": "none"}, "notes_on_the_results": {"notes": ["A vibration at Γ is imaginary, at 42i cm⁻¹, so the crystal would distort. That vibration's kinetic energy is 100% F.", "ε∞ is 2.33. What follows is for the undistorted crystal, and leaves out any vibration that stays imaginary with the long wave's own field. By the others, 1/ε∞ − 1/ε₀, as a mean over directions, is 0.344. The longitudinal polar modes that screen most lie between 22 and 79 meV. One mean stands for them only roughly. Of all this, only ε∞ counts as a value.", "Electrons, at L: the conductivity mass is 0.53, and α uses ⟨√m⟩² = 0.53. Summed over the polar modes, α is 4.86, and with a mean phonon of 40 meV the length √(ħ/2mω) is 13.4 Å. The polaron is bound by 208 meV, and its mass is 2.0. None of these numbers for the electrons counts as a value, since the crystal would distort.", "Holes, at X: the conductivity mass is 1.3, and α uses ⟨√m⟩² = 3.1. Summed over the polar modes, α is 11.75, and with a mean phonon of 40 meV the length √(ħ/2mω) is 5.5 Å. The polaron is bound by 697 meV, and its mass is 3200. With the band's anisotropy, the coupling is taken to add to the polaron's mass as α = 19.42 would in a round band. By direction and band, the masses run from about 0.49 to 86 or more, so one mass stands for them only roughly. The polaron's binding and mass are unsure, since so strongly coupled a carrier may well trap itself and hop, which a large polaron's model doesn't describe. None of these numbers for the holes counts as a value, since the crystal would distort, and since in some directions their band turns back short of the energy at which its mass is fitted, which can make the conductivity mass several times too light.", "The remaining notes are on the crystal's structure and ground state.", "The crystal lies 51 meV per atom above another structure of this formula, one from Alexandria in space group C2/c."]}, "run_times": {"this_property": ["r²SCAN DFPT Γ-point phonons, permittivity and Born charges with their ground state (8 atoms, 4×4×4 k-mesh, further k-points of its own for the field's response): 43 s on 4 vCPUs (Intel Xeon).", "r²SCAN single point with band energies, 2 runs (8 atoms, 4×4×4 k-mesh): 8 s (bands at 35 k-points) and 10 s (bands at 56 k-points) on 4 vCPUs (Intel Xeon).", "Together these used 4.1 vCPU-minutes."]}}